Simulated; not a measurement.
{"title": "Diffusion of Os through RuTi, by Ti vacancies", "series": ["Guests in RuTi, on the Ti site", "Os in intermetallic compounds, on a host atom's site"], "method": "Plane-wave PAW DFT in our DFT code, in a neutral periodic cell of the ideal crystal, of fixed size, at 0 K, with no zero-point energy or spin–orbit coupling. The learned potential PET-OMat-S 1.0 proposed starting structures, and gives none of the values. r²SCAN relaxed them with quicker settings: a 2×2×2 k-mesh, a smearing of 0.2 eV, coarser grids, larger cores for a host's late metals, and plane waves that fade out around 390 eV. r²SCAN's energies are single points at those structures, on a 5×5×5 mesh (interpolated from a coarser one) with that cutoff at 570 eV and a search for lower electronic and magnetic states, and are extrapolated from a smearing of 0.1 eV to none. PBEsol, RPBE and optB86b-vdW gave single points on the coarse mesh, with spin only where r²SCAN has moments and with those structures stretched to each one's own lattice, and take r²SCAN's correction for the mesh.", "search": "The potential found 14 forms and tried 50 paths between them. r²SCAN then made 12 relaxations, screened the saddles that could matter by single points, and made 5 climbing-image elastic bands, from bent starts. No saddle's vibrations were calculated. The search allows one vacancy, within 5.6 Å of the guest, and at most one host atom on a wrong site, so it leaves out clusters of vacancies. This is diffusion through the perfect lattice, while in a real film grain boundaries are often much faster.", "definitions": "The migration barrier is the highest saddle of the lowest path found on which the guest can travel without end, over the defect's lowest form. The pair has to travel as a whole, so the vacancy must also get round the guest, or leave it and come back. A binding energy is positive where the two attract. The activation energies are the highest saddle over the lone guest on its site, with and without the cost of making the vacancy, and hold at low temperature while few guests are paired. But where a vacancy costs less than the binding energy, most guests on these sites are paired in equilibrium, so the one with equilibrium vacancies counts from the pair, and equals the migration barrier. Clusters aren't allowed for. A guest that prefers another sort of site has to pay that difference too. A removed host atom goes to a reservoir at either of two limits. Each is where the host meets that pure element (hexagonal close-packed Ru; hexagonal close-packed Ti) or, if that comes first, where the other element's vacancies cost nothing. Each method has its own limits, which are named as in r²SCAN. These are outer bounds, which ignore antisites, the host's other compounds and any that the guest would form. A relaxation volume is by how much the defect would swell a free crystal, and directions are on the conventional cell's three axes.", "known_errors": "Against measurements, the main method's activation energies with equilibrium vacancies, taken at a pure element's chemical potential or midway between the two and not at these records' narrower limits, were 51% off on average (2.25 eV, and at worst 101% too high, for Mo in MoSi₂) for 10 cases in TiC, ZrC, NbC, NiAl, MoSi₂, TiSi₂, CoSi₂ and TiN, and 9 were too high. That misses our mark for the values. The other functionals erred alike. The cell's size and the search's limits explain a part. The rest, which wasn't tested, is probably that real samples are off stoichiometry, and diffuse by clusters of defects or along boundaries. So diffusion in a real film may be many decades faster. The barrier wasn't checked apart from the other terms. In tests, a final mesh 1.6 times as dense moved 9 barriers by 0.01 eV on average (0.4% of their size, and 0.03 eV at most), and 21 vacancies' formation energies by 0.03 eV on average (1.4% of their size, and 0.13 eV at most). Cells of twice the size moved 14 barriers by 0.09 eV on average (3.0% of their size, and 0.39 eV at most), and 12 vacancies' formation energies by 0.07 eV on average (2.3% of their size, and 0.29 eV at most). VASP in our DFT code's place moved 7 barriers by 0.01 eV on average (0.3% of their size, and 0.02 eV at most), and 4 vacancies' formation energies by 0.01 eV on average (0.3% of their size, and 0.02 eV at most). The search can miss a lower path or form. Of 53 routes that a test searched again, twice as hard and with other potentials, 4 ended with a saddle or a resting form over 0.1 eV lower, and 2 with one that much higher, by up to 23% of the barrier. Binding energies are less sure in proportion. The denser mesh moved 7 of them by 0.03 eV on average (9% of their size, and 0.06 eV at most), and the larger cells moved 10 by 0.04 eV (10%, and 0.14 eV at most).", "doubts": ["Some of these results are doubtful; see the notes after them."], "host": {"name": "RuTi", "structure": "CsCl type", "space_group": "Pm-3m (221)", "r²SCAN lattice constants, Å": [3.066, 3.066, 3.066], "r²SCAN bulk modulus, GPa": 229, "supercell": "108 sites, at least 13.01 Å from their images", "formation energy, eV per atom": {"r²SCAN": -0.85, "PBEsol": -0.75, "RPBE": -0.74, "optB86b-vdW": -0.76}, "r²SCAN mean Bader charges, e": {"Ru": -1.45, "Ti": 1.45}, "r²SCAN chemical potentials, in eV from the pure elements'": {"Ru-rich": {"Ru": 0.0, "Ti": -1.7}, "Ti-rich": {"Ru": -1.7, "Ti": 0.0}}}, "values": {"migration barrier, eV": {"r²SCAN": 2.96, "PBEsol": 2.98, "RPBE": 2.73, "optB86b-vdW": 2.82}, "vacancy's formation energy, eV": {"against pure Ti": {"r²SCAN": 3.86, "PBEsol": 3.66, "RPBE": 3.38, "optB86b-vdW": 3.44}, "Ru-rich": {"r²SCAN": 2.16, "PBEsol": 2.15, "RPBE": 1.9, "optB86b-vdW": 1.91}, "Ti-rich": {"r²SCAN": 3.86, "PBEsol": 3.66, "RPBE": 3.38, "optB86b-vdW": 3.44}}, "activation energy with equilibrium vacancies, eV": {"Ru-rich": {"r²SCAN": 4.8, "PBEsol": 4.95, "RPBE": 4.4, "optB86b-vdW": 4.62}, "Ti-rich": {"r²SCAN": 6.5, "PBEsol": 6.46, "RPBE": 5.89, "optB86b-vdW": 6.15}}, "binding energy of the lowest pair, eV": {"r²SCAN": 0.32, "PBEsol": 0.18, "RPBE": 0.23, "optB86b-vdW": 0.11}, "activation energy at a fixed concentration of vacancies, eV": {"r²SCAN": 2.64, "PBEsol": 2.8, "RPBE": 2.5, "optB86b-vdW": 2.71}, "r²SCAN binding energy of a pair 5.31 Å apart, eV": 0.27, "the path's highest hop that moves the guest": {"in which": "the guest moves 2.43 Å", "its top over the lowest pair, eV": {"r²SCAN": 2.19, "PBEsol": 1.97, "RPBE": 1.87, "optB86b-vdW": 1.82}}, "directions": "That barrier is for travel in all three dimensions.", "agreement": "r²SCAN, PBEsol, RPBE and optB86b-vdW put the migration barrier from 2.73 to 2.98 eV, a spread of 8% of r²SCAN's value."}, "rates": {"about": "Each is log₁₀ of a rate in s⁻¹, as ν exp(−E/kT) with that functional's energy. ν is 5.7 THz, the frequency in a sine-shaped well of the limiting hop's r²SCAN height, length and mass. That leaves out the entropy and the number of equivalent hops, which can add two or more decades, and an error of 0.1 eV is 0.75 decades at 400 °C.", "one pair's passages over the highest saddle": {"100 °C": {"r²SCAN": -27.3, "PBEsol": -27.5, "RPBE": -24.2, "optB86b-vdW": -25.4}, "400 °C": {"r²SCAN": -9.4, "PBEsol": -9.6, "RPBE": -7.7, "optB86b-vdW": -8.4}, "800 °C": {"r²SCAN": -1.2, "PBEsol": -1.2, "RPBE": -0.1, "optB86b-vdW": -0.5}}}, "the lowest form, in r²SCAN": {"form": "The guest is on a site of Ti, 0.03 Å from its centre. Empty site: Ti (3.0 Å from the guest).", "guest's nearest atoms' distances, Å": {"Ru": [2.63, 2.63, 2.63, 2.63, 2.7, 2.7, 2.7, 2.7], "Ti": [3.0, 3.0, 3.01, 3.01, 3.06]}, "guest's Bader charge, e": -0.53, "guest's Bader volume, Å³": 17.7, "guest's moment, μB": 0.0, "relaxation volume, Å³": -7.6, "atoms around the guest (x y z from it, Å)": "Ru -1.52 -1.51 -1.52; Ru 1.52 -1.51 1.52; Ru -1.53 -1.51 1.53; Ru 1.52 -1.51 -1.52; Ru 1.54 1.59 1.54; Ru -1.54 1.59 -1.54; Ru -1.54 1.59 1.54; Ru 1.54 1.59 -1.54; Ti 3.00 0.02 0.00; Ti -3.00 0.02 0.00; Ti 0.00 0.02 -3.01; Ti 0.00 0.02 3.01; Ti 0.00 3.06 0.00"}, "the highest saddle, in r²SCAN": {"on a hop in which": "an atom of Ti moves 2.9 Å", "that atom's nearest atoms' distances, Å": {"Ru": [2.35, 2.36, 2.36], "Os": [2.4]}, "guest's nearest atoms' distances, Å": {"Ti": [2.4, 2.52, 2.62, 2.62, 2.64, 2.64], "Ru": [2.59, 2.96, 2.96, 3.04]}, "guest's Bader charge, e": -1.61, "guest's Bader volume, Å³": 21.8, "guest's moment, μB": 0.0, "relaxation volume, Å³": -1.4, "atoms around the guest (x y z from it, Å)": "Ti 0.03 1.70 -1.69; Ti -1.50 -1.43 1.43; Ru 1.62 -1.43 1.43; Ti -1.51 -1.34 -1.67; Ti -1.51 1.67 1.34; Ti 1.58 -1.35 -1.63; Ti 1.58 1.63 1.35; Ru 0.01 -2.95 -0.16; Ru 0.01 0.16 2.96; Ru -3.03 0.12 -0.12; Ru 3.12 0.15 -0.15; Ru 0.03 -0.01 -3.33; Ru 0.03 3.34 0.01"}, "path": {"about": "Energies here are r²SCAN's with the quicker settings, over form A, which is the lowest with the final ones. These hops can be repeated without end, and each round advances the guest by 4.34 Å along [1 0 1] on average.", "forms": {"A": {"energy, eV": 0.0, "form": "The guest is on a site of Ti, 0.03 Å from its centre. Empty site: Ti (3.0 Å from the guest)."}, "B": {"energy, eV": 0.15, "form": "The guest is on a site of Ti, 0.03 Å from its centre. Empty site: Ti (4.3 Å from the guest)."}, "C": {"energy, eV": 0.84, "form": "The guest is on a site of Ti, 0.24 Å from its centre. Empty or shared site: Ru (2.4 Å from the guest). An atom of Ru (3.8 Å from the guest) stands on a site of Ti."}, "D": {"energy, eV": 0.36, "form": "The guest is on a site of Ru, 0.03 Å from its centre. Empty or shared site: Ti (2.7 Å from the guest). An atom of Ru (2.7 Å from the guest) stands on a site of Ti."}, "E": {"energy, eV": 0.28, "form": "The guest is on a site of Ru, 0.02 Å from its centre. Empty or shared site: Ti (2.6 Å from the guest). An atom of Ru (2.6 Å from the guest) stands on a site of Ti."}}, "hops": [{"from": "A", "to": "B", "in which": "an atom of Ti moves 2.89 Å", "top, eV": 2.72}, {"from": "B", "to": "C", "in which": "an atom of Ru moves 2.31 Å", "top, eV": 1.94}, {"from": "C", "to": "D", "in which": "the guest moves 2.43 Å", "top, eV": 2.26}, {"from": "D", "to": "E", "in which": "an atom of Ti moves 2.9 Å", "top, eV": 3.01}, {"from": "E", "to": "D", "in which": "an atom of Ti moves 2.9 Å", "top, eV": 3.01}, {"from": "D", "to": "C", "in which": "the guest moves 2.43 Å", "top, eV": 2.26}, {"from": "C", "to": "B", "in which": "an atom of Ru moves 2.31 Å", "top, eV": 1.94}, {"from": "B", "to": "A", "in which": "an atom of Ti moves 2.89 Å", "top, eV": 2.72}]}, "notes_on_the_results": {"doubts": ["In r²SCAN the guest and a vacancy on the Ti sites still attract by 0.27 eV when 5.31 Å apart. If that comes from the cell's size, that site's solution, binding and activation energies are off by up to as much.", "A host atom's hop limits the path, and atoms can take wrong sites well under its top. Cycles with two host atoms on wrong sites weren't tried, so the barrier is an upper bound."]}, "run_times": ["r²SCAN relaxation of the perfect supercell, in our DFT code (108 atoms): 68 s on 16 vCPUs (AMD EPYC).", "r²SCAN single points at the full cutoff, on the fine mesh with a search for lower electronic states, and on the coarse mesh, in our DFT code, 9 runs (107 to 108 atoms): 51 to 64 s each on one H100.", "single points in PBEsol, RPBE, optB86b-vdW, in our DFT code, 4 runs (107 to 108 atoms): 11 to 71 s each on one H100.", "relaxations of a reference crystal or molecule in each functional, in our DFT code, 8 runs (2 atoms): 9 to 21 s each on 8 vCPUs (AMD EPYC, AMD EPYC 9755).", "a search for forms and paths with the learned potential PET-OMat-S 1.0, which only proposes structures (107 atoms): 392 s on 8 vCPUs (AMD EPYC).", "a stretch of the search for the lowest path, which is many r²SCAN relaxations and elastic bands, in our DFT code (107 atoms): 138 s on one H100.", "a search for single sites' forms with the learned potential PET-OMat-S 1.0, which only proposes structures, 2 runs (107 to 108 atoms): 42 to 243 s each on 4 vCPUs (AMD EPYC).", "r²SCAN relaxations of one site, in our DFT code, 2 runs (107 to 108 atoms): 157 to 336 s each on 8 vCPUs (AMD EPYC, AMD EPYC 9755)."]}